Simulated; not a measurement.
{"formula": "YSeF", "space_group": "P2_1/m", "property": "point defect", "of": {"defect": "Se on F's site", "site": ["F", "2e", 0.5503, 0.25, 0.0444]}, "method": {"name": "r²SCAN supercell at one k-point, searched from several starting structures in PBEsol, corrected for its size, and set against HSE06's band edges", "program": "VASP 6.6.1, with our DFT code for the band edges and the permittivity, and pydefect 0.10.1 for the correction"}, "notes": ["F₂ is taken as no richer than at 1000 K and 1 bar, and all else is at 0 K.", "The remaining notes are on the crystal's structure and ground state.", "The gap in r²SCAN is typically 20 to 30% too narrow, by our tests."], "caution": "Some of these results are doubtful; see the notes after them.", "values": {"host_band_gap_eV": 3.05, "stable_charges": [1, -1], "transition_levels": [{"charges": "+1/-1", "above_valence_band_eV": 1.26, "below_conduction_band_eV": 1.79}], "formation_energy_with_fermi_level_at_valence_band_top_eV": {"+1": 0.84, "-1": 3.36}, "formation_energy_with_fermi_level_in_mid_gap_eV": 1.83, "growth_for_these_energies": {"favours_the_defect": "most", "chemical_potentials_from_elements_at_0_K_eV": {"Se": 0.0, "F": -4.15}, "in_equilibrium_with": ["the phases into which the crystal would decompose, in its place", "elemental Se", "solid YF₃ from the Materials Project", "solid Y₂Se₃ from the Materials Project"]}, "opposite_growth": {"chemical_potentials_from_elements_at_0_K_eV": {"Se": -2.5, "F": -5.4}, "in_equilibrium_with": ["the phases into which the crystal would decompose, in its place", "solid YF₃ from the Materials Project", "solid Y₂Se₃ from the Materials Project", "solid Y₃Se₄ (structure by analogy)"], "adds_to_formation_energy_eV": 1.25}}, "structure": {"cell": {"a": 9.982, "b": 4.086, "c": 13.033, "beta": 104.73}, "sites": [["Y", "2e", 0.0389, 0.25, 0.3799], ["Y", "2e", 0.377, 0.25, 0.8864], ["Y", "2e", 0.5443, 0.25, 0.3726], ["Y", "2e", 0.8831, 0.25, 0.8609], ["Se", "2e", 0.1602, 0.25, 0.9885], ["Se", "2e", 0.3289, 0.25, 0.4819], ["Se", "2e", 0.5868, 0.25, 0.7708], ["Se", "2e", 0.7579, 0.25, 0.2642], ["F", "2e", 0.0859, 0.25, 0.2062], ["F", "2e", 0.5503, 0.25, 0.0444], ["F", "2e", 0.9128, 0.25, 0.6935], ["F", "2e", 1.0189, 0.25, 0.5501]], "relaxed_in": "r²SCAN", "starting_structure": "a calculated one from the Materials Project"}, "ground_state": {"method": "r²SCAN", "program": "our DFT code", "energy_above_hull_meV_per_atom": 12, "magnetic_order": "none"}, "notes_on_the_results": {"notes": ["Charges from +3 to −1 were calculated, in a supercell of 72 atoms whose images lie 10.0 Å apart. There, at one mean-value k-point, away from Γ, VASP relaxed 22 defect structures with PBEsol, and then, with r²SCAN, the best at each charge that the defect held. A relaxation stops, often at its first step in the second functional, once it is predicted to gain under 4 meV more in the first or 8 meV in the second, and that gain is counted. One that runs out of steps may have up to 50 meV left. The size correction (after Kumagai and Oba) uses a static permittivity of 12.8 to 13.7 by axis. Of three sites it is on the one that is lowest at a charge of −1, by 0.11 and 0.13 eV in PBEsol. Its other charges were started only there, and on another site its levels may differ. Of the four sites that F has, only three were calculated.", "Aligned by the mean electrostatic potential, HSE06's valence-band top lies 0.29 eV below r²SCAN's, and its conduction-band bottom 0.19 eV above r²SCAN's, whose gap is 2.58 eV with the supercell's settings. Unless it is said below, a deep level stays put while those edges move, so its depth changes by that edge's shift.", "The level (+1/−1) takes more than one electron at once (negative U), and there the charge 0 lies 0.23 eV higher with its hole self-trapped (and its self-interaction taken out).", "At a charge of −1, it has 4 Y at 2.69 to 3.03 Å, 2 F at 2.91 Å and 3 Se at 3.15 to 3.21 Å, where F had 3 Y at 2.28 to 2.33 Å and 2 F at 2.43 Å, and lies 1.2 Å off the site. At a charge of +1, it has 1 Se at 2.40 Å and 2 Y at 2.80 to 2.88 Å, where F had 3 Y at 2.28 to 2.33 Å and 2 F at 2.43 Å (of which 2 Y are now 3.83 to 4.64 Å away and 2 F are now 3.58 to 4.02 Å away), and lies 2.9 Å off the site, and one Se atom has moved 1.3 Å off its site.", "These energies put the crystal 12 meV per atom above its competing phases of other formulas, which is within the functional's error, so it is taken as level with them, which narrows the chemical potentials' range or fixes them.", "The following capture's numbers are only for information, and aren't settled, since one of its two states is never stable. At a charge of 0 the defect can capture an electron from the conduction-band bottom, which frees 2.03 eV. The atoms then move, by 3.7 amu^½ Å in mass-weighted distance, and give 0.69 eV to phonons, so the emission peaks at 1.34 eV. Of that relaxation, 0.19 eV is the correction for the cell's size, mostly for the ions' polarisation beyond it. The motion and its forces are only those within the cell. By the forces that set off that motion, the phonons' mean energy is 26 meV, and so the Huang–Rhys factor is 26. That makes the band 0.32 eV wide at half its height in the cold, and 0.46 eV at 300 K. The two states' parabolas cross 0.65 eV up, which is the classical barrier to capture without light. Any error in HSE06's gap passes into these energies. This capture is at the level (0/−1), 1.03 eV above the valence-band top and 2.03 eV below the conduction-band bottom. That isn't among the levels above, since the state at a charge of 0 misses being stable by 0.23 eV where it comes nearest. In that state the hole traps itself. It is shared by two Se, which close from 3.15 to 2.81 Å and hold 30% and 27% of its orbital.", "These further numbers aren't settled. States at a charge of +3 and +2 aren't counted, since this method can't put a further, loosely held hole on the same footing as the trapped first one. If they are counted, then by r²SCAN's own states, at +3, +2, +1, 0 and −1, without the trapped one, (+3/+2) lies 0.00 eV above the valence-band top, and (+2/+1) lies 0.13 eV above the valence-band top.", "With the Fermi level at the valence-band top, the formation energy is 2.33 eV at a charge of 0. By these runs that charge is never stable.", "At a charge of +1 it has moved so far that it is really an interstitial beside a vacancy. Only the nearest neighbours are listed, so longer bonds may be left out. HSE06 often makes so wide a gap too narrow, by a few tenths of an eV or, in the widest, by over 2 eV, so levels may lie further from one edge or both than is given, and one just inside the true gap may be missed. The edges' error also passes into the formation energies of charged states, and of those with a shallow or localised carrier."], "on_the_method": {"known_error": "This sort of defect wasn't checked systematically, but donors' levels deeper than 0.1 eV were 0.4 eV from measured ones on average, and anion vacancies' 0.6 eV; formation energies were 0.5 eV off for Schottky and Frenkel pairs, nearly all in halides, and a like calculation of neutral oxygen vacancies was 0.8 eV off."}}, "run_times": {"this_property": ["Our DFT code, r²SCAN single point (24 atoms, 18 k-points): 19 s on 4 vCPUs (AMD EPYC).", "Our DFT code, HSE06 single point with band energies (24 atoms, 18 k-points, bands at 2 k-points): 4.5 min on 16 vCPUs (AMD EPYC).", "Our DFT code, r²SCAN single point with band energies (24 atoms, 36 k-points, bands at 4 k-points): 11 s on 16 vCPUs (AMD EPYC).", "Our DFT code, r²SCAN DFPT Γ-point phonons, permittivity and Born charges with their ground state (24 atoms, 36 k-points, further k-points of its own for the field's response): 3.0 min on 16 vCPUs (AMD EPYC).", "pydefect, finite-size charge corrections, 27 runs: 2 to 4 s each on 4 vCPUs, summing to 60 s.", "Its runs, timed or not, include those on the perfect crystal, and any on an element, but not those behind its hull of competing phases."]}}